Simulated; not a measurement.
{"series": "A molecule parts over two of the surface's atoms (the proton's relay: none; the surface: chlorinated α-Al₂O₃(0001), with 5.1 terminal Cl and 5.1 bridging OH per nm²; the site: 1; the cation's halogens: Cl; the atoms to which its halves are drawn: Al and O)", "what_changes": "the etchant", "about": "These values are gathered from the members' own records, and the series may have further members that aren't given here. A pair of members is compared in the methods that have both. The methods disagree on it if two put it in opposite orders, each by more than any stated margin, and it's otherwise too close to tell if one is within that margin. Signs are counted likewise. A percentage is null where the mean size is within the margin. Agreement between methods doesn't show that they're right.", "quantities": [{"quantity": "the barrier from the lowest earlier minimum on the surface to the saddle, in eV", "methods_and_checks": ["Plane-wave PAW DFT on slabs in VASP 6.6.1, with no zero-point terms. A learned potential proposed the structures, r²SCAN+rVV10 converged them, and any other method is a single point on those. This sort of step hasn't been checked against measurements. Where 17 saddles from the same search were set against experiments, mostly for small molecules on silicon and metals, r²SCAN+rVV10's energy from the gas was off by 0.38 eV on average (70% of their mean size), and too low in 16. These checks, and any counts of repeated searches, are from calculations in our DFT code, another code. The quickest 26 of 28 steps that were searched afresh in both codes had the same sort of outcome, though in one a search found only a part of the path. Their r²SCAN+rVV10 barriers and other energies differed by a mean 0.018 eV (under 2%), and by at most 0.05 eV but for two reaction energies (0.13 and 0.28 eV), whose searches probably found different products. The other 2 weren't compared. RPBE has no dispersion term, so can put a state that dispersion binds, as it does a large adsorbed molecule, far too high. The methods' agreement is therefore also counted without it."], "members": [{"member": "HCl", "note": "Its own record lists a doubt. ", "r²SCAN+rVV10": 0.7, "HSE06-D3(BJ)": 0.75, "rev-vdW-DF2": 0.68, "RPBE": 0.87}, {"member": "HF", "note": "Its own record lists a doubt. Its saddle is very loose, or another motion's.", "r²SCAN+rVV10": 0.27, "HSE06-D3(BJ)": 0.33, "rev-vdW-DF2": 0.28, "RPBE": 0.41}], "agreement": {"margin": 0.03, "all methods but RPBE": {"on_each_member's_sign": {"agree": 2, "disagree": 0}, "on_each_pair's_order": {"agree": 1, "disagree": 0}}, "all methods": {"on_each_member's_sign": {"agree": 2, "disagree": 0}, "on_each_pair's_order": {"agree": 1, "disagree": 0}}, "HSE06-D3(BJ) against r²SCAN+rVV10": {"on_each_member's_sign": {"agree": 2, "disagree": 0}, "on_each_pair's_order": {"agree": 1, "disagree": 0}, "mean_difference": 0.055, "mean_absolute_difference_as_percent_of_the_mean_size": 11.3, "mean_absolute_difference_in_changes_between_members_as_percent_of_their_mean_size": 2.3}, "rev-vdW-DF2 against r²SCAN+rVV10": {"on_each_member's_sign": {"agree": 2, "disagree": 0}, "on_each_pair's_order": {"agree": 1, "disagree": 0}, "mean_difference": -0.005, "mean_absolute_difference_as_percent_of_the_mean_size": 3.1, "mean_absolute_difference_in_changes_between_members_as_percent_of_their_mean_size": 7.0}, "RPBE against r²SCAN+rVV10": {"on_each_member's_sign": {"agree": 2, "disagree": 0}, "on_each_pair's_order": {"agree": 1, "disagree": 0}, "mean_difference": 0.155, "mean_absolute_difference_as_percent_of_the_mean_size": 32.0, "mean_absolute_difference_in_changes_between_members_as_percent_of_their_mean_size": 7.0}}}, {"quantity": "the largest rise on the whole way from the reactants to the products, any desorption included, in eV", "methods_and_checks": ["Plane-wave PAW DFT on slabs in VASP 6.6.1, with no zero-point terms. A learned potential proposed the structures, r²SCAN+rVV10 converged them, and any other method is a single point on those. This sort of step hasn't been checked against measurements. Where 17 saddles from the same search were set against experiments, mostly for small molecules on silicon and metals, r²SCAN+rVV10's energy from the gas was off by 0.38 eV on average (70% of their mean size), and too low in 16. These checks, and any counts of repeated searches, are from calculations in our DFT code, another code. The quickest 26 of 28 steps that were searched afresh in both codes had the same sort of outcome, though in one a search found only a part of the path. Their r²SCAN+rVV10 barriers and other energies differed by a mean 0.018 eV (under 2%), and by at most 0.05 eV but for two reaction energies (0.13 and 0.28 eV), whose searches probably found different products. The other 2 weren't compared. RPBE has no dispersion term, so can put a state that dispersion binds, as it does a large adsorbed molecule, far too high. The methods' agreement is therefore also counted without it."], "members": [{"member": "HCl", "note": "Its own record lists a doubt. ", "r²SCAN+rVV10": 0.7, "HSE06-D3(BJ)": 0.75, "rev-vdW-DF2": 0.68, "RPBE": 1.26}, {"member": "HF", "note": "Its own record lists a doubt. Its saddle is very loose, or another motion's.", "r²SCAN+rVV10": 0.27, "HSE06-D3(BJ)": 0.33, "rev-vdW-DF2": 0.28, "RPBE": 0.41}], "agreement": {"margin": 0.03, "all methods but RPBE": {"on_each_member's_sign": {"agree": 2, "disagree": 0}, "on_each_pair's_order": {"agree": 1, "disagree": 0}}, "all methods": {"on_each_member's_sign": {"agree": 2, "disagree": 0}, "on_each_pair's_order": {"agree": 1, "disagree": 0}}, "HSE06-D3(BJ) against r²SCAN+rVV10": {"on_each_member's_sign": {"agree": 2, "disagree": 0}, "on_each_pair's_order": {"agree": 1, "disagree": 0}, "mean_difference": 0.055, "mean_absolute_difference_as_percent_of_the_mean_size": 11.3, "mean_absolute_difference_in_changes_between_members_as_percent_of_their_mean_size": 2.3}, "rev-vdW-DF2 against r²SCAN+rVV10": {"on_each_member's_sign": {"agree": 2, "disagree": 0}, "on_each_pair's_order": {"agree": 1, "disagree": 0}, "mean_difference": -0.005, "mean_absolute_difference_as_percent_of_the_mean_size": 3.1, "mean_absolute_difference_in_changes_between_members_as_percent_of_their_mean_size": 7.0}, "RPBE against r²SCAN+rVV10": {"on_each_member's_sign": {"agree": 2, "disagree": 0}, "on_each_pair's_order": {"agree": 1, "disagree": 0}, "mean_difference": 0.35, "mean_absolute_difference_as_percent_of_the_mean_size": 72.2, "mean_absolute_difference_in_changes_between_members_as_percent_of_their_mean_size": 97.7}}}, {"quantity": "the saddle's energy from the gas, in eV", "methods_and_checks": ["Plane-wave PAW DFT on slabs in VASP 6.6.1, with no zero-point terms. A learned potential proposed the structures, r²SCAN+rVV10 converged them, and any other method is a single point on those. This sort of step hasn't been checked against measurements. Where 17 saddles from the same search were set against experiments, mostly for small molecules on silicon and metals, r²SCAN+rVV10's energy from the gas was off by 0.38 eV on average (70% of their mean size), and too low in 16. These checks, and any counts of repeated searches, are from calculations in our DFT code, another code. The quickest 26 of 28 steps that were searched afresh in both codes had the same sort of outcome, though in one a search found only a part of the path. Their r²SCAN+rVV10 barriers and other energies differed by a mean 0.018 eV (under 2%), and by at most 0.05 eV but for two reaction energies (0.13 and 0.28 eV), whose searches probably found different products. The other 2 weren't compared. RPBE has no dispersion term, so can put a state that dispersion binds, as it does a large adsorbed molecule, far too high. The methods' agreement is therefore also counted without it."], "members": [{"member": "HCl", "note": "Its own record lists a doubt. ", "r²SCAN+rVV10": 0.51, "HSE06-D3(BJ)": 0.55, "rev-vdW-DF2": 0.49, "RPBE": 1.26}, {"member": "HF", "note": "Its own record lists a doubt. Its saddle is very loose, or another motion's.", "r²SCAN+rVV10": -0.26, "HSE06-D3(BJ)": -0.1, "rev-vdW-DF2": -0.18, "RPBE": 0.4}], "agreement": {"margin": 0.03, "all methods but RPBE": {"on_each_member's_sign": {"agree": 2, "disagree": 0}, "on_each_pair's_order": {"agree": 1, "disagree": 0}}, "all methods": {"on_each_member's_sign": {"agree": 1, "disagree": 1}, "on_each_pair's_order": {"agree": 1, "disagree": 0}}, "HSE06-D3(BJ) against r²SCAN+rVV10": {"on_each_member's_sign": {"agree": 2, "disagree": 0}, "on_each_pair's_order": {"agree": 1, "disagree": 0}, "mean_difference": 0.1, "mean_absolute_difference_as_percent_of_the_mean_size": 26.0, "mean_absolute_difference_in_changes_between_members_as_percent_of_their_mean_size": 15.6}, "rev-vdW-DF2 against r²SCAN+rVV10": {"on_each_member's_sign": {"agree": 2, "disagree": 0}, "on_each_pair's_order": {"agree": 1, "disagree": 0}, "mean_difference": 0.03, "mean_absolute_difference_as_percent_of_the_mean_size": 13.0, "mean_absolute_difference_in_changes_between_members_as_percent_of_their_mean_size": 13.0}, "RPBE against r²SCAN+rVV10": {"on_each_member's_sign": {"agree": 1, "disagree": 1}, "on_each_pair's_order": {"agree": 1, "disagree": 0}, "mean_difference": 0.705, "mean_absolute_difference_as_percent_of_the_mean_size": 183.1, "mean_absolute_difference_in_changes_between_members_as_percent_of_their_mean_size": 11.7}}}, {"quantity": "the adsorption energy, in eV", "methods_and_checks": ["Plane-wave PAW DFT on slabs in VASP 6.6.1, with no zero-point terms. A learned potential proposed the structures, r²SCAN+rVV10 converged them, and any other method is a single point on those. This sort of step hasn't been checked against measurements. Where 17 saddles from the same search were set against experiments, mostly for small molecules on silicon and metals, r²SCAN+rVV10's energy from the gas was off by 0.38 eV on average (70% of their mean size), and too low in 16. These checks, and any counts of repeated searches, are from calculations in our DFT code, another code. The quickest 26 of 28 steps that were searched afresh in both codes had the same sort of outcome, though in one a search found only a part of the path. Their r²SCAN+rVV10 barriers and other energies differed by a mean 0.018 eV (under 2%), and by at most 0.05 eV but for two reaction energies (0.13 and 0.28 eV), whose searches probably found different products. The other 2 weren't compared. RPBE has no dispersion term, so can put a state that dispersion binds, as it does a large adsorbed molecule, far too high. The methods' agreement is therefore also counted without it."], "members": [{"member": "HCl", "note": "Its own record lists a doubt.", "r²SCAN+rVV10": -0.2, "HSE06-D3(BJ)": -0.21, "rev-vdW-DF2": -0.19, "RPBE": 0.39}, {"member": "HF", "note": "Its own record lists a doubt.", "r²SCAN+rVV10": -0.52, "HSE06-D3(BJ)": -0.43, "rev-vdW-DF2": -0.46, "RPBE": -0.01}], "agreement": {"margin": 0.03, "all methods but RPBE": {"on_each_member's_sign": {"agree": 2, "disagree": 0}, "on_each_pair's_order": {"agree": 1, "disagree": 0}}, "all methods": {"on_each_member's_sign": {"agree": 0, "disagree": 1, "too_close_to_tell": 1}, "on_each_pair's_order": {"agree": 1, "disagree": 0}}, "HSE06-D3(BJ) against r²SCAN+rVV10": {"on_each_member's_sign": {"agree": 2, "disagree": 0}, "on_each_pair's_order": {"agree": 1, "disagree": 0}, "mean_difference": 0.04, "mean_absolute_difference_as_percent_of_the_mean_size": 13.9, "mean_absolute_difference_in_changes_between_members_as_percent_of_their_mean_size": 31.2}, "rev-vdW-DF2 against r²SCAN+rVV10": {"on_each_member's_sign": {"agree": 2, "disagree": 0}, "on_each_pair's_order": {"agree": 1, "disagree": 0}, "mean_difference": 0.035, "mean_absolute_difference_as_percent_of_the_mean_size": 9.7, "mean_absolute_difference_in_changes_between_members_as_percent_of_their_mean_size": 15.6}, "RPBE against r²SCAN+rVV10": {"on_each_member's_sign": {"agree": 0, "disagree": 1, "too_close_to_tell": 1}, "on_each_pair's_order": {"agree": 1, "disagree": 0}, "mean_difference": 0.55, "mean_absolute_difference_as_percent_of_the_mean_size": 152.8, "mean_absolute_difference_in_changes_between_members_as_percent_of_their_mean_size": 25.0}}}, {"quantity": "the reaction energy, in eV", "methods_and_checks": ["Plane-wave PAW DFT on slabs in VASP 6.6.1, with no zero-point terms. A learned potential proposed the structures, r²SCAN+rVV10 converged them, and any other method is a single point on those. This sort of step hasn't been checked against measurements. Where 17 saddles from the same search were set against experiments, mostly for small molecules on silicon and metals, r²SCAN+rVV10's energy from the gas was off by 0.38 eV on average (70% of their mean size), and too low in 16. These checks, and any counts of repeated searches, are from calculations in our DFT code, another code. The quickest 26 of 28 steps that were searched afresh in both codes had the same sort of outcome, though in one a search found only a part of the path. Their r²SCAN+rVV10 barriers and other energies differed by a mean 0.018 eV (under 2%), and by at most 0.05 eV but for two reaction energies (0.13 and 0.28 eV), whose searches probably found different products. The other 2 weren't compared. RPBE has no dispersion term, so can put a state that dispersion binds, as it does a large adsorbed molecule, far too high. The methods' agreement is therefore also counted without it."], "members": [{"member": "HCl", "note": "Its own record lists a doubt. Its path ends as *AlCl–Cl + H (on 1 O). It's to the lowest product found, which is at another bond or site than the path. The path's own is -0.06 eV in r²SCAN+rVV10. ", "r²SCAN+rVV10": -0.18, "HSE06-D3(BJ)": -0.16, "rev-vdW-DF2": -0.16, "RPBE": 0.6}, {"member": "HF", "note": "Its own record lists a doubt. Its path ends as *AlCl–F + H (on 1 O). It's to the lowest product found, which is at another bond or site than the path. The path's own is -0.47 eV in r²SCAN+rVV10.", "r²SCAN+rVV10": -0.75, "HSE06-D3(BJ)": -0.56, "rev-vdW-DF2": -0.66, "RPBE": -0.1}], "agreement": {"margin": 0.03, "all methods but RPBE": {"on_each_member's_sign": {"agree": 2, "disagree": 0}, "on_each_pair's_order": {"agree": 1, "disagree": 0}}, "all methods": {"on_each_member's_sign": {"agree": 1, "disagree": 1}, "on_each_pair's_order": {"agree": 1, "disagree": 0}}, "HSE06-D3(BJ) against r²SCAN+rVV10": {"on_each_member's_sign": {"agree": 2, "disagree": 0}, "on_each_pair's_order": {"agree": 1, "disagree": 0}, "mean_difference": 0.105, "mean_absolute_difference_as_percent_of_the_mean_size": 22.6, "mean_absolute_difference_in_changes_between_members_as_percent_of_their_mean_size": 29.8}, "rev-vdW-DF2 against r²SCAN+rVV10": {"on_each_member's_sign": {"agree": 2, "disagree": 0}, "on_each_pair's_order": {"agree": 1, "disagree": 0}, "mean_difference": 0.055, "mean_absolute_difference_as_percent_of_the_mean_size": 11.8, "mean_absolute_difference_in_changes_between_members_as_percent_of_their_mean_size": 12.3}, "RPBE against r²SCAN+rVV10": {"on_each_member's_sign": {"agree": 1, "disagree": 1}, "on_each_pair's_order": {"agree": 1, "disagree": 0}, "mean_difference": 0.715, "mean_absolute_difference_as_percent_of_the_mean_size": 153.8, "mean_absolute_difference_in_changes_between_members_as_percent_of_their_mean_size": 22.8}}}]}